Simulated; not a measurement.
{"formula": "C10H18CdO9", "space_group": "C2/c", "property": "refractive index and optical absorption", "method": {"name": "r²SCAN+rVV10 by independent particles, moved to HSE06's gap, without excitons, local fields, phonons or spin–orbit coupling", "program": "dft", "known_error": "In our tests on 54 crystals with direct gaps over 1.2 eV, it missed the refractive index measured below the gap by 3% on average, while Abbe numbers were about a quarter too high, and absorption near the edge was often only half the measured."}, "notes": ["Local fields would lower the index and the absorption most for light polarised perpendicular to its chains.", "Coordinates of k are in the reciprocal axes of the conventional cell.", "The remaining notes are on the crystal's structure and ground state.", "The gap in r²SCAN+rVV10 is typically 20 to 30% too narrow, by our tests."], "values": {"refractive_index_at_long_wavelengths": 1.65, "electronic_permittivity": 2.72, "refractive_index_at_589_nm": 1.68, "refractive_index_at_589_nm_by_polarisation": {"at 23° from a": 1.58, "at 30° from c": 1.7, "along b": 1.75}, "birefringence_at_long_wavelengths": 0.155, "birefringence_at_589_nm": 0.172, "abbe_number": 34, "onset_of_direct_absorption_at_1_per_μm_eV": 5.16, "onset_above_band_gap_eV": 0.04, "onset_of_direct_absorption_at_10_per_μm_eV": 5.22, "direct_absorption_at_589_nm_per_μm": 0, "efficiency_of_an_ideal_solar_cell_0.5_μm_thick_by_direct_absorption_percent": 0.0}, "structure": {"cell": {"a": 7.432, "b": 8.091, "c": 22.542, "beta": 97.66}, "sites": [["Cd", "4e", 0, 0.2146, 0.25], ["H", "8f", 0.08, 0.4316, 0.7301], ["H", "8f", 0.0838, 0.2858, 0.0318], ["H", "8f", 0.1484, 0.2389, 0.5545], ["H", "8f", 0.1322, 0.3489, 0.9045], ["H", "8f", 0.1531, 0.4417, 0.3834], ["H", "8f", 0.1658, 0.1893, 0.6867], ["H", "8f", 0.1603, 0.0022, 0.417], ["H", "8f", 0.2124, 0.4113, 0.122], ["H", "8f", 0.2238, 0.3576, 0.6545], ["C", "8f", 0.0479, 0.1601, 0.0181], ["C", "8f", 0.0837, 0.1333, 0.5309], ["C", "8f", 0.1337, 0.0267, 0.0496], ["C", "8f", 0.1728, 0.1089, 0.1557], ["C", "8f", 0.2285, 0.4449, 0.8958], ["O", "4e", 0, 0.4968, 0.25], ["O", "8f", 0.0962, 0.002, 0.1846], ["O", "8f", 0.1613, 0.2611, 0.1672], ["O", "8f", 0.2227, 0.4891, 0.597], ["O", "8f", 0.2189, 0.3021, 0.6935]], "relaxed_in": "r²SCAN+rVV10", "starting_structure": "a measured one from the Crystallography Open Database"}, "ground_state": {"method": "r²SCAN+rVV10", "program": "dft", "energy_above_hull_meV_per_atom": 82, "magnetic_order": "none"}, "notes_on_the_results": {"notes": ["Every transition is moved up by 0.87 eV, which makes the least direct gap 5.16 eV, as in HSE06. The band gap in HSE06 is 5.12 eV, and without phonons nothing is absorbed between the two.", "The transition across r²SCAN+rVV10's least direct gap, at the zone-boundary point k = (0, 1, 0), is allowed: its Kane energy 2|p|²/m is 1.03 eV, as a mean over polarisations. Another strong transition lies only 0.06 eV higher, and isn't counted.", "Some polarisation reaches 1 per μm at 5.16 eV, and at 5.45 eV all of them do, a spread of 0.29 eV. The first polarisation lies at 34° from c and the last at 27° from a, 89° apart.", "Up to 12 eV, the mean ε₂, smoothed by 0.1 eV, has peaks of 2.7 at 5.9 eV, 1.6 at 7.7 eV and 1.7 at 10.2 eV.", "The onsets share the error of HSE06's gap. In our tests on crystals other than halides to which it gave 4 to 6 eV, HSE06 missed 14 measured band gaps by 0.4 eV on average, nearly always too narrow, and 28 edges of absorption by as much, either way.", "The remaining notes are on the crystal's structure and ground state.", "Its volume ends 6% smaller than in the measured structure from which it began. The calculation leaves out thermal and zero-point expansion."]}, "run_times": {"this_property": ["HSE06 single point with band energies (76 atoms, 15 k-points, bands at 5 k-points): 28 s on 32 vCPUs (AMD EPYC).", "r²SCAN+rVV10 single point with independent-particle optics (76 atoms, 24 k-points, 12-point k-mesh for the optics, 303 bands, k·p interpolation between the k-points): 40 s on 16 vCPUs (AMD EPYC).", "r²SCAN+rVV10 single point with independent-particle optics (76 atoms, 24 k-points, 1 k-point for the optics, 110 empty bands): 32 s on 16 vCPUs (AMD EPYC).", "Together these used 34 vCPU-minutes."]}}